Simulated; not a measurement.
{"formula": "Er3NiGaS7", "space_group": "P6_3", "property": "phonon spectrum", "method": {"name": "harmonic phonons by finite displacements in r²SCAN", "program": "Our DFT code for the forces and phonopy 4.13 for the interpolation, with our own scripts for the force constants and sums", "known_error": "In our tests of r²SCAN on magnetic insulators, mostly with a U, the highest optical frequency at Γ, without any longitudinal shift, was typically 1% from the measured one and at worst 35% (17 crystals), and the entropy, which lacks the spins' part, up to 22% too low (4)."}, "notes": ["The force constants are from frozen waves at 4 distinct wavevectors, on a superlattice that is at least 12 Å across.", "The LO–TO splitting is from Born charges and ε∞ found by perturbation theory in our DFT code with PBEsol+U, on the crystal as relaxed in PBEsol+U, with a U of 6.2 eV on Ni, so the longitudinal modes and the highest frequency are less sure than the rest.", "The optical frequencies at Γ are without the shift of the longitudinal modes.", "The sums over the modes are given whether or not the crystal survives to each temperature, and leave out anharmonicity, thermal expansion and the spins' part.", "The sums also lack the part of the 4f electrons that are held in the core.", "An instability between the calculated wavevectors could be missed, as could a weak one to a uniform strain.", "The Debye temperature is that of a Debye spectrum with the same mean frequency, and can lie far from the usual one, which rests on the sound waves.", "The dispersion's lines are in the reciprocal axes of the conventional cell, and run from Γ up to the wave that doubles the primitive cell. A point with * is interpolated, which is least sure for the lowest branches, and can make a real mode imaginary. At ζ = 0 the longitudinal modes have their shift for that direction.", "Our tests of these vibrations against measurement had no crystal with a partly filled 4f shell in the core.", "The remaining notes are on the crystal's structure and ground state.", "Er is calculated as trivalent, with its 4f electrons held in the core, so their moment and levels are left out. Its PAW file is pslibrary's, regenerated with an added f projector that was set by agreement with VASP.", "r²SCAN can choose the wrong magnetic order, or give one to a crystal that really has none."], "caution": "The crystal's structure or ground state is in some doubt; see the notes after the results.", "structure": {"cell": {"a": 9.484, "c": 6.123}, "sites": [["Er", "6c", 0.1559, 0.3766, 0], ["Ni", "2a", 0, 0, 0.3358], ["Ga", "2b", "1/3", "2/3", 0.4273], ["S", "2b", "1/3", "2/3", 0.7933], ["S", "6c", 0.087, 0.567, 0.2671], ["S", "6c", 0.1027, 0.2336, 0.5962]], "relaxed_in": "r²SCAN", "starting_structure": "a calculated one from the Materials Project"}, "values": {"has_imaginary_modes": false, "highest_frequency_cm-1": 406, "optical_frequencies_at_gamma_cm-1": [47, 68, 68, 68, 78, 78, 86, 86, 87, 92, 92, 92, 92, 99, 114, 114, 118, 118, 122, 127, 127, 143, 144, 144, 154, 156, 174, 180, 186, 199, 199, 205, 207, 207, 209, 209, 211, 211, 234, 234, 236, 236, 236, 239, 249, 250, 250, 251, 251, 257, 265, 265, 268, 268, 268, 293, 293, 295, 297, 297, 306, 360, 363, 363, 364, 371, 371, 396, 397], "highest_longitudinal_frequency_at_gamma_cm-1": 406, "frequencies_at_zone_boundary_cm-1": {"M": [41, 43, 49, 51, 66, 70, 70, 73, 76, 76, 82, 86, 88, 90, 92, 97, 102, 103, 116, 117, 121, 121, 125, 136, 141, 144, 144, 155, 164, 165, 184, 186, 195, 200, 202, 207, 208, 208, 210, 212, 227, 228, 233, 234, 236, 243, 244, 245, 250, 252, 252, 256, 258, 262, 264, 269, 271, 290, 296, 296, 300, 301, 301, 306, 362, 363, 363, 370, 371, 374, 396, 396], "L": [53, 53, 63, 63, 66, 66, 70, 70, 77, 77, 82, 82, 89, 89, 99, 99, 106, 106, 120, 120, 124, 124, 130, 130, 134, 134, 138, 138, 169, 169, 186, 186, 201, 201, 205, 205, 211, 211, 220, 220, 224, 224, 229, 229, 235, 235, 236, 236, 246, 246, 254, 254, 262, 262, 266, 266, 275, 275, 290, 290, 300, 300, 309, 309, 366, 366, 367, 367, 370, 370, 396, 396], "A": [55, 55, 58, 58, 61, 61, 68, 68, 68, 68, 91, 91, 96, 96, 97, 97, 109, 109, 120, 120, 121, 121, 132, 132, 134, 134, 136, 136, 171, 171, 181, 181, 200, 200, 201, 201, 213, 213, 220, 220, 224, 224, 232, 232, 234, 234, 247, 247, 248, 248, 248, 248, 262, 262, 267, 267, 276, 276, 288, 288, 300, 300, 307, 307, 365, 365, 367, 367, 368, 368, 397, 397]}, "dispersion_cm-1": {"(ζ, 0, 0)": {"ζ = 0": [0, 0, 0, 47, 68, 68, 68, 78, 78, 86, 86, 87, 92, 92, 92, 94, 99, 114, 114, 118, 118, 122, 127, 135, 143, 144, 144, 154, 156, 174, 180, 186, 199, 199, 205, 207, 207, 209, 209, 211, 229, 234, 234, 236, 236, 239, 248, 249, 250, 250, 251, 255, 257, 265, 265, 268, 268, 293, 293, 295, 295, 297, 302, 306, 360, 363, 364, 371, 371, 371, 396, 397], "ζ = 1/4*": [25, 27, 40, 51, 66, 68, 70, 72, 75, 82, 85, 87, 89, 91, 92, 94, 101, 112, 116, 118, 119, 122, 126, 134, 143, 144, 145, 152, 158, 174, 182, 183, 199, 200, 202, 205, 208, 209, 210, 213, 228, 230, 234, 234, 236, 242, 243, 247, 250, 252, 253, 255, 259, 260, 265, 269, 270, 291, 294, 295, 299, 299, 302, 306, 361, 363, 364, 370, 371, 373, 396, 396], "ζ = 1/2": [41, 43, 49, 51, 66, 70, 70, 73, 76, 76, 82, 86, 88, 90, 92, 97, 102, 103, 116, 117, 121, 121, 125, 136, 141, 144, 144, 155, 164, 165, 184, 186, 195, 200, 202, 207, 208, 208, 210, 212, 227, 228, 233, 234, 236, 243, 244, 245, 250, 252, 252, 256, 258, 262, 264, 269, 271, 290, 296, 296, 300, 301, 301, 306, 362, 363, 363, 370, 371, 374, 396, 396]}, "(ζ, ζ, 0)": {"ζ = 0": [0, 0, 0, 47, 68, 68, 68, 78, 78, 86, 86, 87, 92, 92, 92, 94, 99, 114, 114, 118, 118, 122, 127, 135, 143, 144, 144, 154, 156, 174, 180, 186, 199, 199, 205, 207, 207, 209, 209, 211, 229, 234, 234, 236, 236, 239, 248, 249, 250, 250, 251, 255, 257, 265, 265, 268, 268, 293, 293, 295, 295, 297, 302, 306, 360, 363, 364, 371, 371, 371, 396, 397], "ζ = 1/3*": [44, 51, 51, 53, 61, 61, 73, 73, 77, 79, 79, 81, 91, 92, 92, 101, 106, 106, 107, 116, 119, 119, 131, 136, 136, 144, 144, 160, 160, 163, 186, 186, 195, 200, 203, 203, 208, 208, 212, 212, 225, 233, 233, 233, 235, 242, 242, 246, 249, 249, 251, 259, 261, 261, 267, 267, 268, 291, 297, 297, 297, 301, 301, 307, 362, 362, 363, 371, 371, 373, 396, 396], "ζ = 1/2": [41, 43, 49, 51, 66, 70, 70, 73, 76, 76, 82, 86, 88, 90, 92, 97, 102, 103, 116, 117, 121, 121, 125, 136, 141, 144, 144, 155, 164, 165, 184, 186, 195, 200, 202, 207, 208, 208, 210, 212, 227, 228, 233, 234, 236, 243, 244, 245, 250, 252, 252, 256, 258, 262, 264, 269, 271, 290, 296, 296, 300, 301, 301, 306, 362, 363, 363, 370, 371, 374, 396, 396]}, "(0, 0, ζ)": {"ζ = 0": [0, 0, 0, 47, 68, 68, 68, 78, 78, 86, 86, 87, 92, 92, 92, 92, 100, 114, 114, 118, 118, 122, 127, 127, 144, 144, 144, 156, 159, 174, 182, 186, 199, 199, 207, 207, 209, 209, 211, 211, 224, 234, 234, 236, 236, 238, 249, 250, 250, 251, 251, 257, 265, 265, 268, 268, 268, 269, 293, 293, 297, 297, 306, 307, 362, 363, 363, 364, 371, 371, 396, 406], "ζ = 1/4*": [34, 34, 51, 61, 62, 66, 66, 71, 71, 78, 78, 85, 93, 94, 95, 95, 110, 116, 118, 120, 121, 121, 127, 129, 131, 140, 140, 154, 163, 173, 180, 184, 198, 200, 201, 203, 212, 213, 215, 224, 224, 226, 231, 233, 234, 240, 241, 243, 244, 255, 256, 259, 260, 262, 264, 269, 272, 273, 286, 293, 302, 303, 304, 305, 363, 365, 366, 366, 369, 370, 396, 402], "ζ = 1/2": [55, 55, 58, 58, 61, 61, 68, 68, 68, 68, 91, 91, 96, 96, 97, 97, 109, 109, 120, 120, 121, 121, 132, 132, 134, 134, 136, 136, 171, 171, 181, 181, 200, 200, 201, 201, 213, 213, 220, 220, 224, 224, 232, 232, 234, 234, 247, 247, 248, 248, 248, 248, 262, 262, 267, 267, 276, 276, 288, 288, 300, 300, 307, 307, 365, 365, 367, 367, 368, 368, 397, 397]}}, "density_of_states": {"bin_width_cm-1": 25, "percent_of_modes": [0, 2, 9, 10, 9, 7, 4, 4, 11, 12, 11, 5, 4, 0, 8, 3, 0]}, "mean_frequency_cm-1": 199, "mean_frequency_by_element_cm-1": {"Er": 98, "Ni": 155, "Ga": 193, "S": 249}, "debye_temperature_of_the_mean_frequency_K": 382, "widest_gap_cm-1": 50, "branch_groups": [{"branches": 32, "range_cm-1": [0, 187], "kinetic_energy_percent": {"Er": 52, "S": 22, "Ni": 14, "Ga": 12}}, {"branches": 32, "range_cm-1": [195, 310], "kinetic_energy_percent": {"S": 89}}, {"branches": 6, "range_cm-1": [360, 374], "kinetic_energy_percent": {"S": 84, "Ga": 16}}, {"branches": 2, "range_cm-1": [396, 406], "kinetic_energy_percent": {"S": 76, "Ga": 24}}], "zero_point_energy_meV_per_atom": 37.0, "vibrational_free_energy_meV_per_atom": {"50 K": 36, "100 K": 33, "200 K": 16, "298 K": -11, "600 K": -136, "1000 K": -361}, "vibrational_entropy_J_per_K_mol_atoms": {"50 K": 3.3, "100 K": 10.0, "200 K": 22.1, "298 K": 30.8, "600 K": 47.4, "1000 K": 60.0}, "isochoric_heat_capacity_J_per_K_mol_atoms": {"50 K": 6.2, "100 K": 13.7, "200 K": 20.6, "298 K": 22.8, "600 K": 24.4, "1000 K": 24.7}, "isochoric_specific_heat_at_298_K_J_per_g_K": 0.32, "mean_on_site_force_constant_N_per_m": {"Er": 120, "Ni": 92, "Ga": 205, "S": 129}, "rms_displacement_along_one_axis_at_298_K_Å": {"Er": 0.089, "Ni": 0.09, "Ga": 0.086, "S": 0.087}, "rms_displacement_along_one_axis_at_0_K_Å": {"Er": 0.035, "Ni": 0.046, "Ga": 0.042, "S": 0.05}, "rms_displacement_by_axis_at_298_K_Å": {"Er": {"c": 0.088, "perpendicular to c": 0.09}, "Ni": {"c": 0.091, "perpendicular to c": 0.089}, "Ga": {"c": 0.076, "perpendicular to c": 0.091}, "S": {"c": 0.086, "perpendicular to c": 0.088}}}, "ground_state": {"method": "r²SCAN", "program": "our DFT code", "energy_above_hull_meV_per_atom": 14, "magnetic_order_without_4f_moments": "antiferromagnetic"}, "notes_on_the_results": {"notes": ["The zone's boundary is listed only where a wave doubles the cell. The softest mode there has 76% of its kinetic energy on Er and 17% on S, and moves the atoms mostly perpendicular to c. Er moves furthest.", "The forces are those of its calculated antiferromagnetic order at 0 K.", "The remaining notes are on the crystal's structure and ground state.", "Without a U, the gap in r²SCAN of a compound with moments on an open d shell can be several times too narrow."]}, "run_times": {"this_property": ["Our DFT code, r²SCAN single point, 109 runs (spin-polarised): from 42 s (24 atoms, 72 k-points) to 2.2 min (48 atoms, 36 k-points) on 16 vCPUs (AMD EPYC), summing to 2.9 h.", "Our DFT code, PBEsol+U single point (24 atoms, 36 k-points, spin-polarised): 84 s on 4 vCPUs (AMD EPYC).", "Our DFT code, PBEsol+U single point (24 atoms, 96 k-points, spin-polarised): 47 s on 16 vCPUs (AMD EPYC).", "Our DFT code, PBEsol+U relaxation (24 atoms, 36 k-points, spin-polarised, 8 steps): 3.0 min on 16 vCPUs (AMD EPYC).", "Our DFT code, PBEsol+U single point with band energies, 3 runs (24 atoms, 96 k-points, spin-polarised): from 53 s (bands at 9 k-points) to 91 s (bands at 59 k-points) on 16 vCPUs (AMD EPYC), summing to 3.6 min.", "Our DFT code, PBEsol+U DFPT permittivity and Born charges with their ground state (24 atoms, 45 k-points, 288-point k-mesh for the field's response in a reduced basis, spin-polarised): 6.5 min on 32 vCPUs (Intel Xeon).", "phonopy, phonon spectrum and thermal properties from given force constants (24 atoms): 4 s on 4 vCPUs (AMD EPYC).", "phonopy, phonon density of states from given force constants (24 atoms): 3 s on 4 vCPUs (AMD EPYC).", "phonopy, phonon dispersion from given force constants (24 atoms): 2 s on 4 vCPUs (AMD EPYC).", "Together these used 53 vCPU-hours."]}}